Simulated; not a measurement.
{"material": "amorphous SiO₂/largely crystalline HfO₂ with an oxide layer of 50% Ga and 50% Sr", "family": "dipole layers between amorphous silica and largely crystalline hafnia", "design": {"dopant": "Sr", "codopant": "Ga", "share": 50}, "added_cations_1e14_per_cm2": {"Ga": 3.63, "Sr": 3.63}, "method": "Learned potentials made this structure. NEP89 quenched the two films, and PET-MAD relaxed them, and then, with every mass set to 25 u, melted the middle of the stack at 5000 K, held it at 3200 K for 4.5 ps, cooled it to 1400 K in 9 ps and then to 100 K, and relaxed it. r²SCAN at 500 eV (PAW, Γ point, dipole correction) then relaxed it for up to 12 steps, towards 0.12 eV/Å. Atoms tagged 0 stayed where the potentials put them, and those tagged 2 moved as one body. The undoped stacks' and crystalline oxides' values were calculated beforehand in the DFT code, with the same PAW files. A threshold shift is the vacuum step of a blank, which is the same stack with a layer of HfO₂, less this stack's.", "check_against_measurements": "This method missed its check: for six elements, differences between mean shifts were 0.32 V off, where 0.25 was allowed and predicting no change gives 0.44. That supports a large change's direction, and not its size. The other quantities are unchecked. No measured shift was compared for Ga. Measured with Sr alone, in other stacks: the most negative of five caps of unknown dose (Kirsch et al., Applied Physics Letters, 2008), whose shifts were 0.25 to 0.6 V in size (Sivasubramani et al., VLSI Symposium 2007).", "limits": "There is no silicon channel, gate metal or fixed charge, and the layer was put at the interface by hand. The potentials have no explicit long-range electrostatics. PET-MAD's energies favour large dipoles more than r²SCAN's do, so it probably exaggerates differences between layers. The slab's free faces can set its gap. The melt's height is fixed by an assumed volume for each oxide, which the added thickness mostly repeats.", "note": "This is one small glass. Its step scatters from glass to glass by 0.6 to 1.2 V, depending on the layer, so only the mean of many is a prediction. A state's shares are as the DFT code divides it among the atoms, and another division would give other shares.", "zero_of_the_shifts": "The blank only adds HfO₂ to HfO₂, which should shift nothing, yet its vacuum step lies 0.26 ± 0.05 V from that of the stack with no layer, for an unknown cause. So the zero of these shifts is unsure by about that much, and those from the blank were mostly more negative than the measured ones.", "threshold_shift_of_all_cells_V": {"mean": -0.615, "standard_error": 0.08, "cells": 128, "mean_from_the_stack_with_no_layer": -0.35}, "r2SCAN": {"vacuum_step_hafnia_less_silica_eV": -1.059, "slab_gap_eV": 3.28, "highest_filled_state_shares": {"O": 0.94, "Si": 0.05, "Hf": 0.0, "Sr": 0.01, "Ga": 0.01}, "lowest_empty_state_shares": {"O": 0.56, "Si": 0.02, "Hf": 0.07, "Sr": 0.05, "Ga": 0.3}, "threshold_shift_V": 0.108, "largest_force_left_eV_per_angstrom": 0.105, "dopants": {"Ga": {"effective_coordination_number": 3.69, "oxygen_bond_angstrom": 1.821, "share_of_its_oxygens_on_Si": 0.33, "share_of_its_oxygens_on_Hf": 0.58}, "Sr": {"effective_coordination_number": 4.99, "oxygen_bond_angstrom": 2.544, "share_of_its_oxygens_on_Si": 0.37, "share_of_its_oxygens_on_Hf": 0.58}}, "Si_O_Si_bridges": 45, "oxygens_on_one_Si": 6, "O_O_bonds": 0}, "structure_from_the_learned_potentials": {"cell_angstrom": [10.5, 10.5, 29.0], "elements": "O O O O Si O O Si O O O Si O O Si O O Si O O O O O O O O O O Si O Si O Si O O Si O Si O O O O Si O Si O O Si O O Si Si Si O O Si O O O O O Si Si O Si Si O Si Si Si O O O O O O O O O O Hf Hf Hf Hf Hf O Hf O O Hf Hf O O O O O O O O Hf O O O Hf Hf O Hf O O Hf Hf O Hf O O Hf O O O O O O Hf O O Hf Hf Hf O O Hf Hf Hf O Hf O O O O O O O O O O Sr O Ga O O Sr O Sr O O O O Sr Ga Ga Ga O", "tags": "010000101011000010001100101101100111011101101010101010001111111000110110212121212221211122121222221122121221111222212111122112112111222211111221111111111111111111", "positions_angstrom": [[1.927, 1.31, 7.749], [6.589, 8.842, 11.744], [3.949, 4.829, 5.978], [0.362, 1.265, 5.628], [1.901, 1.433, 6.116], [4.692, 8.739, 5.494], [6.831, 6.148, 12.479], [2.369, 4.428, 6.108], [0.613, 2.268, 12.398], [0.579, 6.617, 7.552], [2.228, 6.591, 10.073], [6.384, 4.711, 11.892], [9.398, 4.539, 7.329], [5.057, 4.369, 8.179], [8.849, 8.543, 6.174], [2.846, 0.21, 5.602], [0.107, 10.138, 12.176], [0.757, 1.27, 8.866], [10.086, 7.746, 5.453], [2.122, 8.178, 5.973], [9.866, 1.15, 14.32], [8.652, 7.928, 12.938], [7.41, 8.107, 5.541], [7.438, 3.297, 8.554], [5.312, 2.651, 10.152], [5.612, 6.641, 6.788], [4.456, 8.045, 9.693], [2.281, 8.811, 11.301], [5.364, 5.053, 6.748], [1.765, 4.413, 11.429], [4.445, 2.736, 11.526], [6.166, 9.104, 7.612], [8.04, 3.655, 7.077], [2.974, 2.234, 11.234], [0.032, 5.214, 9.644], [8.882, 8.41, 9.379], [9.86, 1.13, 8.061], [0.512, 0.872, 13.235], [5.076, 1.767, 12.662], [0.735, 2.602, 9.784], [2.357, 2.89, 5.555], [8.124, 9.808, 9.777], [7.544, 7.513, 11.834], [6.804, 4.389, 6.267], [1.483, 2.867, 11.191], [1.598, 4.3, 7.564], [7.218, 3.442, 12.59], [5.981, 8.136, 6.304], [7.282, 0.852, 11.748], [1.528, 5.65, 5.353], [6.682, 1.879, 12.86], [9.491, 1.085, 6.474], [6.081, 3.768, 9.263], [8.904, 10.156, 6.022], [3.611, 9.394, 7.8], [0.962, 7.053, 6.035], [4.813, 4.244, 12.16], [10.371, 8.479, 10.023], [8.101, 7.285, 10.306], [1.203, 0.119, 9.851], [6.594, 4.875, 10.32], [6.855, 10.121, 10.739], [3.32, 7.582, 10.809], [8.875, 8.168, 7.748], [4.966, 9.235, 8.691], [0.256, 5.11, 8.067], [3.985, 6.904, 12.047], [1.068, 5.732, 10.791], [3.306, 9.262, 6.2], [0.858, 9.449, 10.885], [5.565, 10.348, 9.765], [8.444, 2.309, 6.254], [2.547, 6.583, 23.585], [4.092, 8.269, 18.36], [2.543, 1.334, 23.588], [2.547, 0.127, 19.993], [6.045, 9.023, 23.643], [9.587, 2.584, 19.119], [4.292, 1.373, 21.633], [9.514, 8.37, 16.541], [9.545, 5.212, 22.113], [4.295, 2.626, 23.217], [0.796, 7.875, 23.215], [7.874, 6.618, 16.193], [7.794, 7.876, 23.215], [0.758, 0.299, 17.973], [0.582, 6.48, 19.483], [9.612, 0.194, 20.019], [7.794, 1.376, 21.632], [0.795, 2.625, 23.216], [0.74, 1.588, 19.548], [2.546, 9.024, 23.647], [3.978, 8.675, 14.166], [0.796, 4.097, 21.827], [0.791, 1.375, 21.631], [2.545, 3.775, 23.645], [9.544, 6.58, 23.585], [7.792, 6.626, 21.63], [7.173, 7.818, 17.735], [2.58, 9.652, 18.099], [6.043, 6.582, 23.585], [9.545, 3.771, 23.638], [9.407, 7.889, 19.531], [2.547, 10.462, 22.118], [9.699, 9.399, 18.301], [6.045, 1.333, 23.588], [6.045, 5.212, 22.114], [6.016, 0.234, 19.979], [9.481, 5.429, 20.063], [7.735, 6.662, 19.516], [4.274, 1.621, 19.54], [7.794, 9.349, 21.827], [6.045, 10.462, 22.117], [9.546, 9.02, 23.638], [6.046, 3.774, 23.642], [7.859, 1.595, 19.286], [4.293, 6.623, 21.628], [4.645, 5.414, 17.839], [6.634, 7.736, 15.021], [2.523, 2.598, 19.112], [6.097, 5.379, 19.971], [4.295, 4.097, 21.828], [4.294, 7.874, 23.215], [0.604, 5.719, 17.648], [2.394, 6.089, 15.604], [7.795, 2.626, 23.216], [5.974, 9.357, 18.46], [6.22, 4.171, 17.613], [4.295, 9.347, 21.828], [2.547, 5.784, 19.863], [0.97, 7.22, 16.273], [4.462, 6.582, 19.49], [9.546, 10.462, 22.115], [0.799, 9.348, 21.829], [2.545, 5.212, 22.115], [7.794, 4.098, 21.826], [6.068, 7.951, 19.917], [7.887, 5.404, 17.898], [7.513, 2.384, 17.152], [2.202, 9.033, 16.238], [4.3, 0.334, 18.011], [9.545, 1.33, 23.588], [0.794, 6.623, 21.631], [9.618, 6.078, 15.077], [1.15, 8.178, 18.399], [8.548, 9.735, 14.656], [4.915, 2.925, 16.508], [5.373, 9.0, 15.139], [1.944, 0.457, 13.85], [6.07, 10.236, 16.218], [4.363, 6.132, 14.135], [0.774, 8.146, 14.317], [8.792, 3.33, 15.139], [0.227, 6.356, 11.976], [7.885, 10.392, 18.169], [6.838, 4.946, 15.702], [7.03, 1.54, 14.401], [2.618, 4.305, 17.27], [10.128, 6.975, 13.504], [6.112, 1.608, 16.127], [2.267, 9.28, 14.388], [5.988, 2.711, 19.213]]}, "structure_after_r2SCAN": {"cell_angstrom": [10.5, 10.5, 29.0], "elements": "O O O O Si O O Si O O O Si O O Si O O Si O O O O O O O O O O Si O Si O Si O O Si O Si O O O O Si O Si O O Si O O Si Si Si O O Si O O O O O Si Si O Si Si O Si Si Si O O O O O O O O O O Hf Hf Hf Hf Hf O Hf O O Hf Hf O O O O O O O O Hf O O O Hf Hf O Hf O O Hf Hf O Hf O O Hf O O O O O O Hf O O Hf Hf Hf O O Hf Hf Hf O Hf O O O O O O O O O O Sr O Ga O O Sr O Sr O O O O Sr Ga Ga Ga O", "tags": "010000101011000010001100101101100111011101101010101010001111111000110110212121212221211122121222221122121221111222212111122112112111222211111221111111111111111111", "positions_angstrom": [[1.927, 1.31, 7.749], [6.604, 8.815, 11.731], [3.949, 4.829, 5.978], [0.362, 1.265, 5.628], [1.901, 1.433, 6.116], [4.692, 8.739, 5.494], [6.852, 6.117, 12.452], [2.369, 4.428, 6.108], [0.677, 2.25, 12.42], [0.579, 6.617, 7.552], [2.271, 6.545, 9.979], [6.402, 4.682, 11.868], [9.398, 4.539, 7.329], [5.057, 4.369, 8.179], [8.849, 8.543, 6.174], [2.846, 0.21, 5.602], [0.167, 10.113, 12.154], [0.757, 1.27, 8.866], [10.086, 7.746, 5.453], [2.122, 8.178, 5.973], [9.955, 1.089, 14.327], [8.692, 7.89, 12.874], [7.41, 8.107, 5.541], [7.438, 3.297, 8.554], [5.324, 2.625, 10.118], [5.612, 6.641, 6.788], [4.491, 8.019, 9.663], [2.309, 8.758, 11.242], [5.364, 5.053, 6.748], [1.819, 4.387, 11.4], [4.479, 2.688, 11.505], [6.166, 9.104, 7.612], [8.04, 3.655, 7.077], [3.005, 2.182, 11.231], [0.049, 5.185, 9.64], [8.891, 8.385, 9.373], [9.86, 1.13, 8.061], [0.586, 0.829, 13.224], [5.135, 1.708, 12.614], [0.751, 2.578, 9.803], [2.357, 2.89, 5.555], [8.131, 9.776, 9.759], [7.556, 7.479, 11.803], [6.804, 4.389, 6.267], [1.526, 2.84, 11.195], [1.598, 4.3, 7.564], [7.258, 3.407, 12.514], [5.981, 8.136, 6.304], [7.346, 0.817, 11.702], [1.528, 5.65, 5.353], [6.739, 1.847, 12.798], [9.491, 1.085, 6.474], [6.08, 3.761, 9.253], [8.904, 10.156, 6.022], [3.611, 9.394, 7.8], [0.962, 7.053, 6.035], [4.845, 4.186, 12.155], [10.378, 8.443, 10.012], [8.098, 7.25, 10.27], [1.2, 0.083, 9.811], [6.58, 4.874, 10.299], [6.87, 10.091, 10.721], [3.348, 7.529, 10.75], [8.875, 8.168, 7.748], [4.966, 9.235, 8.691], [0.256, 5.11, 8.067], [4.002, 6.803, 11.962], [1.131, 5.7, 10.744], [3.306, 9.262, 6.2], [0.883, 9.412, 10.848], [5.566, 10.337, 9.771], [8.444, 2.309, 6.254], [2.599, 6.479, 23.433], [4.143, 8.157, 18.227], [2.595, 1.229, 23.436], [2.598, 0.02, 19.848], [6.096, 8.919, 23.491], [9.638, 2.462, 18.983], [4.344, 1.269, 21.481], [9.554, 8.256, 16.418], [9.597, 5.108, 21.961], [4.347, 2.522, 23.066], [0.848, 7.771, 23.063], [7.908, 6.53, 16.054], [7.846, 7.772, 23.063], [0.814, 0.179, 17.829], [0.638, 6.365, 19.334], [9.67, 0.078, 19.872], [7.846, 1.272, 21.481], [0.847, 2.521, 23.064], [0.795, 1.475, 19.397], [2.597, 8.919, 23.495], [4.018, 8.6, 14.033], [0.848, 3.993, 21.675], [0.843, 1.27, 21.479], [2.597, 3.67, 23.493], [9.596, 6.476, 23.433], [7.844, 6.521, 21.478], [7.213, 7.706, 17.602], [2.64, 9.546, 17.968], [6.095, 6.478, 23.433], [9.597, 3.667, 23.486], [9.465, 7.775, 19.386], [2.599, 10.358, 21.966], [9.754, 9.291, 18.173], [6.096, 1.229, 23.436], [6.097, 5.108, 21.962], [6.072, 0.134, 19.831], [9.53, 5.323, 19.909], [7.798, 6.55, 19.373], [4.328, 1.52, 19.39], [7.846, 9.244, 21.675], [6.097, 10.358, 21.966], [9.597, 8.916, 23.487], [6.097, 3.67, 23.49], [7.906, 1.482, 19.152], [4.345, 6.519, 21.476], [4.682, 5.325, 17.68], [6.662, 7.666, 14.899], [2.572, 2.482, 18.96], [6.15, 5.27, 19.801], [4.346, 3.992, 21.676], [4.346, 7.77, 23.063], [0.656, 5.606, 17.503], [2.419, 5.99, 15.457], [7.847, 2.522, 23.064], [6.023, 9.237, 18.337], [6.265, 4.096, 17.514], [4.347, 9.242, 21.677], [2.606, 5.673, 19.724], [1.024, 7.133, 16.157], [4.506, 6.476, 19.34], [9.598, 10.357, 21.964], [0.851, 9.244, 21.677], [2.597, 5.107, 21.963], [7.846, 3.994, 21.674], [6.122, 7.85, 19.788], [7.955, 5.298, 17.746], [7.549, 2.302, 17.042], [2.28, 8.924, 16.117], [4.356, 0.224, 17.864], [9.597, 1.225, 23.436], [0.846, 6.518, 21.479], [9.659, 5.975, 14.967], [1.214, 8.066, 18.275], [8.579, 9.704, 14.588], [4.946, 2.833, 16.428], [5.413, 8.939, 14.994], [2.027, 0.412, 13.816], [6.135, 10.167, 16.057], [4.408, 6.068, 14.074], [0.809, 8.098, 14.228], [8.873, 3.274, 15.09], [0.329, 6.372, 11.918], [7.939, 10.283, 18.025], [6.859, 4.86, 15.575], [7.113, 1.507, 14.326], [2.678, 4.177, 17.088], [10.161, 6.922, 13.434], [6.15, 1.534, 16.024], [2.314, 9.201, 14.277], [6.036, 2.61, 19.098]]}, "run_times": ["melt and quench of 2 cells with the learned potential PET-MAD, 64 runs (162 atoms): 2,303 to 5,479 s each on 4 vCPUs (AMD EPYC, Intel Xeon).", "r²SCAN relaxation, 128 runs (162 atoms): 106 to 926 s each on 16 vCPUs (AMD EPYC, Intel Xeon).", "HSE06 single point, 4 runs (162 atoms): 407 to 569 s each on 16 vCPUs (AMD EPYC)."]}